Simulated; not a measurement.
{"formula": "Hf10RuSb5", "space_group": "I422", "property": "plasma frequency and Fermi velocity", "method": {"name": "r²SCAN", "program": "The DFT code and BoltzTraP2 26.3.1", "known_error": "In our tests on 28 metals, its plasma frequencies missed the measured ones by 13% in the median and were mostly too high, most of all in the magnets Fe and FeSn, at 1.7 and 2.6 times the measured."}, "notes": ["BoltzTraP2 interpolated the bands from 430 irreducible k-points. The sums over the Fermi surface are at 300 K, without spin–orbit coupling. The plasma frequency is Drude's, unscreened. All electrons are taken to have one mean free path λ, which isn't calculated. Correlations that make electrons heavier are left out."], "values": {"plasma_frequency_eV": 2.19, "rms_fermi_velocity_1e5_m_per_s": 2.9, "resistivity_times_mean_free_path_1e-16_ohm_m2": 32.5, "lowest_plasma_frequency_eV": 1.52, "highest_plasma_frequency_eV": 3.12, "resistivity_times_mean_free_path_along_best_axis_1e-16_ohm_m2": 17.0, "resistivity_times_mean_free_path_along_worst_axis_1e-16_ohm_m2": 59.6}, "structure": {"cell": {"a": 10.97, "c": 5.589}, "sites": [["Hf", "4c", 0, 0.5, 0], ["Hf", "16k", 0.075, 0.2166, 0.2438], ["Ru", "2a", 0, 0, 0], ["Sb", "2b", 0, 0, 0.5], ["Sb", "8j", 0.1641, 0.6641, 0.25]], "relaxed_in": "r²SCAN", "starting_structure": "a calculated one, made by putting other elements into a structure from the Materials Project or the Crystallography Open Database and relaxing it with the learned potential PET-OMat"}, "ground_state": {"method": "r²SCAN", "program": "dft", "energy_above_hull_meV_per_atom": 23, "magnetic_order": "none"}, "notes_on_the_results": {"notes": ["The plasma frequency is 1.52 eV in the ab plane and 3.12 along c, with a root mean square of 2.19. On their own k-mesh, these sums have 0.46 states per eV and atom at the Fermi level.", "The resistivity times λ is 59.6 × 10⁻¹⁶ Ω m² in the ab plane and 17.0 along c, with a harmonic mean of 32.5."]}, "run_times": {"this_property": ["r²SCAN single point with band energies, 7 runs (16 atoms, 160 k-points): from 26 s (bands at 42 k-points) to 3.9 min (bands at 320 k-points) on 16 vCPUs, summing to 13 min.", "BoltzTraP2, band interpolation and Boltzmann transport, 4 runs (16 atoms, 8 bands): from 2 s (42 irreducible k-points) to 4 s (430 irreducible k-points) on 4 vCPUs (AMD EPYC), summing to 12 s.", "Together these used 3.6 vCPU-hours."]}}